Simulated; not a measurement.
{"formula": "CoSb2S2O4F12", "space_group": "P-1", "property": "electric field gradients and quadrupole couplings", "method": {"name": "r²SCAN+U+rVV10 (U = 2.3 eV on Co)", "program": "dft", "known_error": "In our tests on 74 crystals, none a known magnet or with a U, 83 quadrupole couplings lay typically 10% from the measured ones, but small ones can be far off, and in four salts with nearly degenerate d orbitals Fe's Mössbauer splittings were mostly 1.6 to 3 times too large."}, "notes": ["The gradients are for atoms at rest. Vzz is the tensor's principal value of largest size. A coupling is the size of eQVzz/h, for the isotope's tabulated quadrupole moment Q (Stone, IAEA, INDC(NDS)-0833, 2021). A site's number counts its element's sites in the structure's order.", "Spin–orbit coupling is left out, which can move the gradients at and beside Sb. In our tests it moved some heavy elements' by next to nothing, and Bi's in Bi₂Se₃ by over half.", "The gradients are those of the magnetic state, whose order, uneven filling of the orbitals or slight distortion can give a site a gradient or an asymmetry that the structure's symmetry forbids. Where it makes a site's atoms differ, the largest is given. An NQR line leaves out the hyperfine field of that order, which would split it.", "The remaining notes are on the crystal's structure and ground state.", "In our tests on five chlorides and bromides, the gap in r²SCAN with a U was up to 1.5 eV too narrow. We have tested no fluoride, whose gap may be several eV too narrow.", "r²SCAN+U+rVV10 can choose the wrong magnetic order, or give one to a crystal that really has none."], "caution": "The crystal's structure or ground state is in some doubt; see the notes after the results.", "structure": {"cell": {"a": 4.913, "b": 7.674, "c": 8.28, "alpha": 97.97, "beta": 90.69, "gamma": 97.92}, "sites": [["Co", "1a", 0, 0, 0], ["Sb", "2i", 0.4656, 0.7628, 0.2372], ["S", "2i", -0.0267, 0.6782, 0.7018], ["O", "2i", 0.1055, 0.7928, 0.8458], ["O", "2i", 0.2958, 0.2891, 0.342], ["F", "2i", 0.1957, 0.9132, 0.1896], ["F", "2i", 0.2639, 0.7022, 0.417], ["F", "2i", 0.2575, 0.5743, 0.1], ["F", "2i", 0.2641, 0.3805, 0.734], ["F", "2i", 0.3274, 0.0396, 0.6395], ["F", "2i", 0.3522, 0.1632, 0.9553]], "relaxed_in": "r²SCAN+U+rVV10 (U = 2.3 eV on Co)", "starting_structure": "a measured one from the Crystallography Open Database"}, "values": {"sites": {"Co": {"Vzz_1e21_V_per_m2": 9.95, "asymmetry": 0.44, "isotope": "59Co", "quadrupole_coupling_size_MHz": 101, "highest_NQR_line_MHz": 21.2}, "Sb": {"Vzz_1e21_V_per_m2": -7.56, "asymmetry": 0.38, "Vzz_axis": "towards a neighbouring F", "isotope": "121Sb", "quadrupole_coupling_size_MHz": 99.3, "highest_NQR_line_MHz": 29.0}, "S": {"Vzz_1e21_V_per_m2": -18.0, "asymmetry": 0.52, "isotope": "33S", "quadrupole_coupling_size_MHz": 30.2, "highest_NQR_line_MHz": 15.7}, "O1": {"Vzz_1e21_V_per_m2": -9.37, "asymmetry": 0.5, "isotope": "17O", "quadrupole_coupling_size_MHz": 5.8, "highest_NQR_line_MHz": 1.67}, "O2": {"Vzz_1e21_V_per_m2": -11.8, "asymmetry": 0.28, "isotope": "17O", "quadrupole_coupling_size_MHz": 7.31, "highest_NQR_line_MHz": 2.16}, "F1": {"Vzz_1e21_V_per_m2": 15.8, "asymmetry": 0.19}, "F2": {"Vzz_1e21_V_per_m2": 16.6, "asymmetry": 0.08}, "F3": {"Vzz_1e21_V_per_m2": 16.3, "asymmetry": 0.11}, "F4": {"Vzz_1e21_V_per_m2": 16.3, "asymmetry": 0.05}, "F5": {"Vzz_1e21_V_per_m2": 17.1, "asymmetry": 0.01}, "F6": {"Vzz_1e21_V_per_m2": 14.7, "asymmetry": 0.17}}}, "ground_state": {"method": "r²SCAN+U+rVV10", "program": "dft", "energy_above_hull_meV_per_atom": 20, "magnetic_order": "ferromagnetic", "kind_of_order_is_decided_in_this_method": false}, "notes_on_the_results": {"notes": ["By Löwdin's projections, Sb's p orbital along the axis of Vzz holds 0.48 electrons, and the two across it 0.48 each on average. These counts move charge from anions to cations, so they compare only between sites with like neighbours, and to about 0.03 electron. In our tests an imbalance of under 0.2 electron followed the gradient poorly.", "The remaining notes are on the crystal's structure and ground state.", "Its volume ends 7% smaller than in the measured structure from which it began. The calculation leaves out thermal and zero-point expansion.", "The magnetic order is undecided, since the lowest states are too close to rank with confidence.", "The electrons with a U may settle in several states, and this is the lowest that a search found in this cell."]}, "run_times": {"this_property": ["r²SCAN+U+rVV10 single point with electric field gradients (21 atoms, 144 k-points, spin-polarised): 59 s on 16 vCPUs (AMD EPYC).", "r²SCAN+U+rVV10 single point (21 atoms, 144 k-points, spin-polarised): 73 s on 16 vCPUs (AMD EPYC).", "Together these used 35 vCPU-minutes."]}}